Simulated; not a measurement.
{"formula": "NaAgMoBr6", "space_group": "P-31c", "property": "orbital make-up of the electronic states", "method": {"name": "r²SCAN+U+rVV10 (U = 2.7 eV on Mo), with Löwdin's projections of the states", "program": "our DFT code", "known_error": "In our tests on eleven compounds of Cr to Ni, VASP's U, which acts on other orbitals than our DFT code's, gave the d states 1 to 9 points more of the valence edge, in one made the lowest empty state another band's, and moved the d states' centre up by up to 0.4 eV and the anion's p down by up to 0.6 in the five where those were compared, while another choice of orbitals often changes a share by 10 to 60% of itself."}, "notes": ["Our DFT code projects the states on free atoms' orbitals, made orthogonal by Löwdin's method, and our own script averages over energy, so counts and shares are approximate.", "A shell's centre is the mean energy of the middle 80% of its filled states, over all its element's atoms, and its marks are the means around their 10% and 90% points. Its count includes its share of the bonds, so a formally empty shell has one too.", "Energies are from the valence-band top, and states are counted down to −12 eV, or −17 for Mo 4d and Br 4p. A shell may have gaps between its marks, so its centre is a mean and needn't be a level. Weight in a distant band can pull a mark far out, and the centre too.", "The U lowers the filled states of the shell that it acts on and raises the empty ones, so these figures depend on its size.", "The shares of the highest filled and the lowest empty state are means over any states that are degenerate with them. Those within 0.3 eV can differ, since a flatter band nearby can outweigh that state.", "The rest of the states lies in shells that aren't named, such as most elements' outer s, or in no orbital, as between the atoms. Most metals' empty p shells aren't projected on, so their neighbours' counts and shares take in part of that weight.", "These states are calculated without spin–orbit coupling, which would split Br 4p.", "The remaining notes are on the crystal's structure and ground state.", "r²SCAN+U+rVV10 can choose the wrong magnetic order, or give one to a crystal that really has none."], "caution": "The crystal's structure or ground state is in some doubt; see the notes after the results.", "structure": {"cell": {"a": 6.925, "c": 12.021}, "sites": [["Na", "2c", "1/3", "2/3", 0.25], ["Ag", "2b", 0, 0, 0], ["Mo", "2d", "2/3", "1/3", 0.25], ["Br", "12i", 0.033, 0.3641, 0.6257]], "relaxed_in": "r²SCAN+U+rVV10 (U = 2.7 eV on Mo)", "starting_structure": "a calculated one from the Alexandria database"}, "values": {"filled_shells": {"Ag 4d": {"electrons_per_atom": 9.9, "centre_eV": -2.14, "lower_mark_eV": -3.5, "upper_mark_eV": -0.6}, "Mo 4d": {"electrons_per_atom": 4.5, "centre_eV": -3.34, "lower_mark_eV": null, "upper_mark_eV": -0.9}, "Br 4p": {"electrons_per_atom": 5.4, "centre_eV": -2.19, "lower_mark_eV": -4.1, "upper_mark_eV": -0.6}}, "shares_within_0.3_eV_of_the_valence_band_top_percent": {"Br 4p": 64, "Ag 4d": 27, "Mo 4d": 8, "the rest": 2}, "shares_within_0.3_eV_of_the_conduction_band_bottom_percent": {"Mo 4d": 60, "Br 4p": 37, "Ag 4d": 1, "the rest": 2}, "shares_of_the_highest_filled_state_percent": {"Br 4p": 63, "Ag 4d": 26, "Mo 4d": 10, "the rest": 1}, "shares_of_the_lowest_empty_state_percent": {"Mo 4d": 69, "Br 4p": 26, "Ag 4d": 2, "the rest": 3}, "other_spins_edge_below_the_valence_band_top_eV": 0.13, "other_spins_edge_above_the_conduction_band_bottom_eV": 1.85, "top_and_bottom_have_opposite_spins": false}, "ground_state": {"method": "r²SCAN+U+rVV10", "program": "our DFT code", "energy_above_hull_meV_per_atom": 79, "magnetic_order": "ferromagnetic"}, "notes_on_the_results": {"notes": ["Part of Mo 4d lies far down, among the s bands, which pull its lower mark down to −6.5 eV, so that isn't given as a value.", "The remaining notes are on the crystal's structure and ground state.", "The electrons with a U may settle in several states, and this is the lowest that a search found in this cell.", "The gap in r²SCAN+U+rVV10 may be too narrow, but a U on Mo or W can also open a gap in a crystal that is really a metal."]}, "run_times": {"this_property": ["Our DFT code, r²SCAN+U+rVV10 single point with density of states (18 atoms, 75 k-points, 500-point k-mesh for the density of states, spin-polarised): 1.8 min on 16 vCPUs (Intel Xeon)."]}}